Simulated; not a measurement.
{"formula": "Sr2SiO4", "space_group": "P2_1/m", "property": "relaxed structure and formation energy", "method": {"name": "r²SCAN", "program": "dft", "known_error": "On oxides and halides in our tests, it missed measured formation enthalpies by 0.07 eV per atom and volumes by 1% on average. Its competing phases and elements may have used one too. Put on one zero, their energies agreed within 0.13 meV per atom in nine of ten, but about one magnetic run in fifty ended in another state."}, "notes": ["A learned potential took the relaxation's first steps, and DFT finished it. No distortion of lower symmetry was looked for, except any that an order of spins or orbitals brings, so the crystal may be unstable against one.", "The hull is built from a list of measured and predicted phases of these elements, in the same method. Most of those were relaxed by a learned potential and then loosely by DFT, which in a few left the potential's cell as it was.", "A label such as Sr1 counts that element's sites, in the structure's order.", "The formation energy is relative to fcc Sr (ferromagnetic in r²SCAN, unlike the real metal; the moments lower that metal by about 8 meV per Sr atom), diamond Si and O₂ molecules.", "The gap in r²SCAN is typically 20 to 30% too narrow, by our tests."], "values": {"formation_energy_eV_per_atom": -3.225, "energy_above_hull_meV_per_atom": 72, "cohesive_energy_eV_per_atom": 6.03, "band_gap_eV": 5.26, "gap_is_direct": false, "least_direct_gap_eV": 5.28, "density_g_per_cm3": 4.28, "volume_Å3_per_atom": 14.8, "magnetic_order": "none", "dimensions_of_bonding": 3, "is_polar": false, "nearest_neighbours_Å": {"Si–O": 1.64, "Sr–O": 2.46}, "neighbours": {"Sr1": "9 O at 2.46 to 3.06 Å and 2 Si at 3.01 and 3.02 Å", "Sr2": "8 O at 2.53 to 2.96 Å", "Si": "4 O at 1.64 Å [SiO₄ tetrahedron, angles 104 to 112°]", "O1": "1 Si at 1.64 Å and 4 Sr (1 at 2.46, 1 at 2.53 and 2 at 2.96 Å)", "O2": "1 Si at 1.64 Å and 5 Sr (2 at 2.55 to 2.69 and 3 at 3.04 to 3.06 Å)", "O3": "1 Si at 1.64 Å and 4 Sr at 2.47 to 2.73 Å"}, "shortest_distances_of_other_pairs_Å": {"Sr–Sr": 3.41}, "lowest_mixture_of_other_formulas": [{"formula": "Sr3SiO5", "space_group": "P4/ncc", "share_of_atoms": 0.643, "formation_energy_eV_per_atom": -3.219, "structure_is_from": "the Materials Project"}, {"formula": "SrSiO3", "space_group": "C2/c", "share_of_atoms": 0.357, "formation_energy_eV_per_atom": -3.271, "structure_is_from": "the Materials Project"}], "energy_above_that_mixture_meV_per_atom": 13}, "measured": ["Measured on Sr2SiO4 (phase not stated): density 4.5 g/cm³.", "Measured on Sr2SiO4 (orthorhombic, Pnma): density 4.5 g/cm³ (298 K).", "Measured on Sr2SiO4 (phase not stated): formation enthalpy -2304.5 kJ/mol (298 K).", "Measured on Sr2SiO4 (phase not stated): formation enthalpy -2304.5 kJ/mol, or -3.4121 eV/atom (298 K)."], "structure": {"cell": {"a": 5.542, "b": 5.695, "c": 6.951, "beta": 109.13}, "sites": [["Sr", "2e", 0.1879, 0.25, 0.027], ["Sr", "2e", 0.2982, 0.25, 0.5721], ["Si", "2e", 0.7625, 0.25, 0.2073], ["O", "2e", 0.5642, 0.25, 0.3374], ["O", "2e", 0.6141, 0.25, 0.9604], ["O", "4f", 0.0461, 0.5232, 0.7361]], "relaxed_in": "r²SCAN", "before_relaxation": {"source": "a calculated one from the Alexandria database", "space_group": "P2_1/m", "cell": {"a": 5.615, "b": 5.796, "c": 6.985, "beta": 108.75}, "sites": [["Sr", "2e", 0.188, 0.25, 0.0275], ["Sr", "2e", 0.2935, 0.25, 0.5703], ["Si", "2e", 0.7575, 0.25, 0.2052], ["O", "2e", 0.5609, 0.25, 0.338], ["O", "2e", 0.6082, 0.25, 0.9584], ["O", "4f", 0.0511, 0.5248, 0.7389]]}}, "notes_on_the_results": {"notes": ["Through its 9 O, Sr1 shares faces with 4 Sr and 1 Si, edges with 4 Sr and 3 Si, and corners with 9 Sr. Through its 8 O, Sr2 shares faces with 2 Sr, edges with 6 Sr and 3 Si, and corners with 7 Sr and 2 Si. Through its 4 O, Si shares a face with 1 Sr, edges with 6 Sr, and corners with 2 Sr.", "The crystal lies 72 meV per atom above another structure of this formula, one from the Materials Project in space group P2_1/c. That structure has a formation energy of −3.296 eV per atom and 14.0 Å³ per atom, and is listed with 28 atoms in its primitive cell. On its own mesh of k-points, that structure's gap is 5.4 eV in r²SCAN. The Materials Project or the COD lists a sample in that space group.", "No moments survive from a start with parallel spins.", "The band gap is indirect, from a point near k = (0.38, 0, −0.4) to Γ. The least direct gap lies at Γ. Here k is in the reciprocal axes of the conventional cell."]}, "run_times": {"relaxation_and_ground_state": ["The learned potential PET-MAD, first guess at the structure, which DFT may not use (14 atoms): 13 s on 4 vCPUs (AMD EPYC).", "r²SCAN single point, 2 runs (14 atoms): 14 s (48 k-points, spin-polarised) and 19 s (200 k-points) on 4 vCPUs (AMD EPYC).", "r²SCAN relaxation (14 atoms, 48 k-points, 5 steps): 8 s on 16 vCPUs (AMD EPYC).", "r²SCAN single point with band energies (14 atoms, 48 k-points, bands at 101 k-points): 10 s on 16 vCPUs (AMD EPYC).", "r²SCAN single point with band energies (14 atoms, 48 k-points, bands at 21 k-points): 11 s on 4 vCPUs (AMD EPYC).", "Together these used 8.6 vCPU-minutes."]}}